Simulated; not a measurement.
{"formula": "HgMnTc2O8", "space_group": "P-3m1", "property": "band gap", "method": {"name": "HSE06, without phonons or spin–orbit coupling, but for the values that name the coupling", "program": "dft", "known_error": "In our tests on 44 magnetic insulators of 3d metals, HSE06 missed the measured gap, mostly an edge of absorption, by 0.7 eV on average, and was usually too wide."}, "notes": ["Whether the gap is direct is judged in the zone of the magnetic cell, which is twice as large as the crystal's primitive cell and folds its bands.", "That is with the moments along c, and is only an estimate, since a magnet's band edges may be other states in the two methods.", "The remaining notes are on the crystal's structure and ground state.", "r²SCAN+U+rVV10 can choose the wrong magnetic order, or give one to a crystal that really has none."], "caution": "The crystal's structure or ground state is in some doubt; see the notes after the results.", "structure": {"cell": {"a": 5.834, "c": 7.45}, "sites": [["Hg", "1a", 0, 0, 0], ["Mn", "1b", 0, 0, 0.5], ["Tc", "2d", "1/3", "2/3", 0.2633], ["O", "2d", "1/3", "2/3", 0.0366], ["O", "6i", 0.1716, 0.8284, 0.3381]], "relaxed_in": "r²SCAN+U+rVV10 (U = 1.7 eV on Mn)", "starting_structure": "a calculated one from the Alexandria database"}, "values": {"band_gap_eV": 1.95, "gap_type": "indirect", "least_direct_gap_eV": 2.01, "band_gap_with_spin_orbit_eV": 1.95, "sizes_of_the_largest_moments_within_atomic_spheres_μB": {"Mn": 4.17}}, "ground_state": {"method": "r²SCAN+U+rVV10", "program": "dft", "energy_above_hull_meV_per_atom": 55, "band_gap_eV": 1.58, "band_gap_with_spin_orbit_eV": 1.58, "magnetic_order": "antiferromagnetic"}, "notes_on_the_results": {"notes": ["Spin–orbit coupling doesn't change the gap in r²SCAN+U+rVV10 on this structure, and so is taken not to change HSE06's.", "The remaining notes are on the crystal's structure and ground state.", "The crystal's strongest bonds, judged by their lengths, formed layers before its relaxation, and now form a three-dimensional network."]}, "run_times": {"this_property": ["HSE06 single point with band energies (24 atoms, 24 k-points, bands at 3 k-points, spin-polarised): 86 s on 16 vCPUs (Intel Xeon).", "PBEsol+U single point (24 atoms, 9 k-points, spin-polarised): 16 s on 4 vCPUs (Intel Xeon).", "HSE06 single point (24 atoms, 24 k-points, spin-polarised): 44 s on 16 vCPUs (Intel Xeon).", "Together these used 36 vCPU-minutes."]}}